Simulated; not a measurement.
{"property": "adsorption energy", "adsorbate": "pyridine", "adsorbate_name": "pyridine", "adsorbate_formula": "C5H5N", "surface": "bare Ta(110)", "series": ["Adsorption of pyridine on the close-packed faces of bare metals, changing the metal"], "definition": "The energy of the slab with one adsorbate, less those of the relaxed clean slab and the free adsorbate, so that a negative one means binding. It has no zero-point, thermal or spin–orbit term.", "method": "Plane-wave PAW DFT, with a dipole correction and Gaussian smearing of 0.2 eV, extrapolated to none. r²SCAN+rVV10 relaxed the slabs at a cutoff of 570 eV with a shifted 3×3 mesh. rev-vdW-DF2 and vdW-DF2 each relaxed the lowest structure and its references again, with no search of its own (so a looser form may be lower in it) and with the slab scaled to its own lattice, at 510 eV (570 for vdW-DF2). The free adsorbate is in a box, at Γ with 0.01 eV of smearing, relaxed from a conformer that the learned potential OrbMol chose. The DFT code's cutoffs are the middle of a smooth edge, and its single points have its search for lower electronic states. The slab's runs have no spin.", "slab": "The slab was cut from the bulk crystal, with 4 atomic layers. The lowest 2 are held at the bulk's places. Its cell has 64 Ta, and one adsorbate on one side, which is 0.81 per nm².", "search": "The learned potential PET-MAD with D3 and another learned potential proposed poses from 240 starts and 64 further moves. DFT took a few steps in 10 trials, and went on to relax 1. The search was for the whole molecule, and didn't look for its reactions, whose products may lie much lower. Starts were put in contact, so a barrier may lie between the gas and a structure here.", "known_errors": "Against 16 measured energies of NH₃ and small organic molecules on Cu, Ag, Au and Pt, r²SCAN+rVV10 failed our check. It missed them by 0.22 eV on average (31% of their mean), always binding too strongly, and changes between like cases by 0.22 eV (42%). The other methods' errors in the energies were 11% in rev-vdW-DF2, 34% in vdW-DF2 and 55% in RPBE (4 cases). Against the RPA on its own structures, on Cu, Ru, Mo and TiN, r²SCAN+rVV10 bound molecules more strongly by 0.42 eV on average (44%, in 38 cases), and atoms and radicals by 0.45 eV (12%, in 17). rev-vdW-DF2 did so by 21% and 13%. In 70 random cases, two searches that were at least as thorough as this one differed by over 0.05 eV in five (by up to 1.2 eV, or about 50%), and in a sixth only one of them found a minimum with the molecule whole. So a lower structure is missed in a few per cent or more. In 25 cases, 1.3 to 2 times the area moved the energy by 0.02 eV on average (1%), and 0.19 at most. On ten metallic faces two more held layers moved CO's and O's energies by 0.06 eV on average (2%), and by 0.13 at most.", "adsorption_energy_eV": {"r²SCAN+rVV10": -4.03, "rev-vdW-DF2": -3.38, "vdW-DF2": -1.55}, "agreement": "The 3 functionals agree on the sign. They span 2.48 eV, or 62% of r²SCAN+rVV10's value.", "log10_of_the_desorption_rate_per_s": {"about": "Only an estimate, which takes the binding energy for the barrier. Its prefactor of 1e16 per second is assumed, and could be off by two or three powers of ten. Each 0.1 eV of error in the energy is about another, and r²SCAN+rVV10 mostly binds too strongly, so the true rate is probably higher, and may lie outside the range. A reaction may come first.", "150 °C": {"r²SCAN+rVV10": -32, "range_over_the_functionals": [-32, -2]}, "300 °C": {"r²SCAN+rVV10": -19, "range_over_the_functionals": [-19, 2]}}, "in_r²SCAN+rVV10": {"geometry": {"about": "A bond here is a distance within 0.4 Å of the sum of two covalent radii, or 0.3 Å with H.", "binding": "Its N is bonded to 2 Ta of the surface; 3 of its C are each bonded to 1 Ta of the surface; 2 of its C are each bonded to 2 Ta of the surface.", "bonds_to_the_surface": {"adsorbate N (which had bonds to 2 C) to surface Ta": {"ang": [2.04, 2.29], "bond_index_ICOBI": [0.66, 0.33]}, "adsorbate C (which had bonds to 1 C, 1 H and 1 N) to surface Ta": {"ang": [2.27, 2.35], "bond_index_ICOBI": [0.34, 0.4]}, "adsorbate C (which had bonds to 2 C and 1 H) to surface Ta": {"ang": [2.32, 2.35, 2.37, 2.42, 2.45], "bond_index_ICOBI": [0.33, 0.33, 0.36, 0.28, 0.31]}}, "height_of_its_lowest_N_over_the_outermost_Ta_ang": 1.6, "its_most_changed_bonds_free_and_adsorbed_ang": {"C–N": [[1.334, 1.452], [1.334, 1.398]], "C–C": [[1.388, 1.501], [1.389, 1.5], [1.388, 1.452], [1.389, 1.427]], "C–H": [[1.083, 1.102], [1.086, 1.094], [1.083, 1.091], [1.086, 1.09]]}, "largest_move_in_the_slab_but_for_H_ang": {"Ta": 0.14}, "shortest_distance_to_its_periodic_images_ang": 7.06}, "parts_of_the_energy_eV": {"straining_the_slab": 0.33, "straining_the_adsorbate": 4.07, "joining_the_two_in_those_shapes": -8.43}, "rVV10's_term_within_the_whole_eV": -0.64, "bader_charges_e": {"net_on_the_adsorbate's_atoms": -1.95, "at_its_closest_bonds_before_and_after": {"adsorbate N (which had bonds to 2 C)": [-1.24, -1.34], "adsorbate C (which had bonds to 1 C, 1 H and 1 N)": [0.58, 0.18], "adsorbate C (which had bonds to 2 C and 1 H)": [-0.02, -0.18], "surface Ta": [-0.13, 0.5]}}, "dipole_of_the_free_adsorbate_debye": 2.27, "work_function_clean_and_covered_eV": [4.98, 4.18], "d_band_centre_of_the_clean_site_from_the_fermi_level_eV": {"Ta": 1.24}, "structure": {"about": "In Å, from the slab's nearest atom, with z along the outward normal.", "cell_ang": [[11.41, 0.0, 0.0], [-3.803, 10.757, 0.0], [0.0, 0.0, 28.0]], "adsorbate": ["C -2.40 2.94 1.90", "C -1.08 3.43 2.24", "C 0.03 2.55 2.03", "N -0.32 1.30 1.54", "C -1.56 0.59 1.82", "C -2.76 1.48 1.85", "H -3.20 3.62 2.23", "H -0.96 4.39 2.73", "H 1.03 2.71 2.46", "H -1.48 -0.08 2.67", "H -3.50 1.18 2.60"], "nearest_atoms_of_the_slab": ["Ta 0.00 0.00 0.00", "Ta -0.91 2.88 -0.01", "Ta -2.91 0.04 -0.03", "Ta -3.81 2.74 0.03", "Ta 1.98 2.77 -0.07", "Ta -1.95 5.53 -0.08", "Ta -4.84 5.50 -0.10", "Ta 0.96 5.51 -0.11", "Ta -5.75 0.12 -0.09", "Ta -1.85 -2.63 -0.09", "Ta 2.91 0.04 -0.08"]}}, "as_the_other_functionals_relaxed_it": {"rev-vdW-DF2": {"lattice_longer_by_percent": 0.2, "bond_from_its_N_to_Ta_ang": 2.05}, "vdW-DF2": {"lattice_longer_by_percent": 2.7, "bond_from_its_N_to_Ta_ang": 2.09}}, "orbital_levels_from_the_vacuum_eV": {"about": "An empty level within 1.2 eV of the vacuum is left out.", "r²SCAN+rVV10": {"free_adsorbate": {"highest_filled": -6.22, "lowest_empty": -1.66}}}, "runs_below": "They are those on the slab with its adsorbate, and any that ran out of memory. The references' had like inputs, and are left out with their warnings. The first steps were stopped after six on purpose, which the DFT code can call a failure.", "run_times": ["relaxations with a learned potential, and not DFT (75 atoms): 35 s on one shared H100.", "search for poses with the learned potential PET-MAD-S 1.6.0 and D3 (75 atoms): 595 s on 16 vCPUs (AMD EPYC).", "run in the DFT code that needed more memory, 10 runs: 128 to 841 s each on 8 vCPUs (AMD EPYC).", "r²SCAN+rVV10 first steps from several poses in the DFT code, 3 runs (75 atoms): 1,073 to 2,249 s each on 16 vCPUs (AMD EPYC).", "r²SCAN+rVV10 relaxation (75 atoms): 601 s on 16 vCPUs (AMD EPYC).", "r²SCAN+rVV10 single point (75 atoms): 1,026 s on 16 vCPUs (AMD EPYC).", "rev-vdW-DF2 relaxation (75 atoms): 642 s on 16 vCPUs (AMD EPYC).", "rev-vdW-DF2 single point (75 atoms): 193 s on 16 vCPUs (AMD EPYC).", "vdW-DF2 relaxation (75 atoms): 811 s on 16 vCPUs (AMD EPYC).", "vdW-DF2 single point (75 atoms): 206 s on 16 vCPUs (AMD EPYC)."]}